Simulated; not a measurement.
{"formula": "NaAuGeTe3", "space_group": "P2_1/m", "property": "Bader charges", "method": {"name": "r²SCAN+rVV10, with Bader's analysis of the density", "program": "our DFT code", "known_error": "In our tests on over 100 crystals, our DFT code's and VASP's mean charges of an element differed by 0.01 e in the median, and by about 0.3 e at most, in perchlorates, where our DFT code's match a calculation with all the electrons."}, "notes": ["Sites are numbered by element in the order of the structure's list, and are given only where an element's atoms differ by 0.05 e or more.", "A Bader charge is not an oxidation state: in a salt it's usually smaller, and in an alloy it also counts how the atoms share the space.", "Our own script averages the atoms' charges, and gives any maximum of the density on a bond between two like atoms of a non-metal or metalloid to those atoms.", "Electrons between the atoms, as in an electride, count as an atom's unless the density has a maximum there.", "The values leave out spin–orbit coupling."], "caution": "The crystal's structure or ground state is in some doubt; see the notes after the results.", "structure": {"cell": {"a": 9.099, "b": 4.035, "c": 9.882, "beta": 103.29}, "sites": [["Na", "2e", 0.012, 0.25, 0.259], ["Au", "2e", 0.3597, 0.25, 0.1426], ["Ge", "2e", 0.3875, 0.25, 0.5138], ["Te", "2e", 0.4415, 0.25, 0.7948], ["Te", "2e", 0.8187, 0.25, 0.4908], ["Te", "2e", 0.8352, 0.25, 0.9373]], "relaxed_in": "r²SCAN+rVV10", "starting_structure": "a calculated one from the Alexandria database"}, "values": {"mean_charges_e": {"Na": 0.85, "Au": -0.27, "Ge": 0.33, "Te": -0.31}, "charges_of_unlike_sites_e": {"Te1": 0.04, "Te2": -0.66, "Te3": -0.29}, "mean_basin_volumes_Å3": {"Na": 11.0, "Au": 25.8, "Ge": 21.2, "Te": 39.5}}, "ground_state": {"method": "r²SCAN+rVV10", "program": "our DFT code", "energy_above_hull_meV_per_atom": 52, "magnetic_order": "none"}, "notes_on_the_results": {"notes": ["The remaining notes are on the crystal's structure and ground state.", "The ground state's bands, in r²SCAN+rVV10, touch or overlap only slightly, and that functional can close a real gap."]}, "run_times": {"this_property": ["Our DFT code, r²SCAN+rVV10 single point with Bader charges (12 atoms, 252 k-points): 28 s on 16 vCPUs (Intel Xeon)."]}}